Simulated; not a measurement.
{"sort": "cleavage of a chain bond", "process": "chemical etching, by neutral molecules or atoms in a vacuum, with no ions, light or solvent", "equation": "(*Si)(*SiH)₂SiCl + H₂O(g) → (*Si)(*SiH)SiCl(OH) + *SiH₂", "notation": "A star marks an atom that is bound to the rest of the solid, a dot a dangling bond, and (g) one molecule or atom in the gas.", "surface": "On the reacting Si atom, Cl took the place of H.", "molecules": ["H₂O, water"], "series": [{"what_changes": "the etchant", "here": "H₂O"}, {"what_changes": "the atom's end groups", "here": "Cl"}, {"series": "A molecule breaks one of a surface atom's bonds (the etchant: H₂O; the proton's relay: none; the atom's end groups: Cl; the atom's bonds to the solid: 3; the kind of bond: one to the solid)", "what_changes": "the surface and its site, and where an atom has unlike bonds the one that breaks"}], "method": {"slab": "The slab was cut from the bulk crystal, with 5 atomic layers and an H-capped back. The lowest layer and its H are held. For this record DFT relaxed all but the 24 held atoms of the slab's 84 (Si₆₀H₂₃Cl), in a periodic cell of 11.53 by 10.87 Å at 90° (1.25 nm²) that is 25 Å high. The cell's sides and the held atoms' places were set beforehand, with our DFT code, another plane-wave PAW code.", "dft": "Plane-wave PAW DFT in VASP 6.6.1, with a cutoff of 500 eV, a 2×2 mesh of k-points shifted from Γ by 0.5 and 0.5 of a step, Gaussian smearing of 0.01 eV and a dipole correction. Each gas is one molecule in a box, at the same cutoff. The PAW datasets are VASP's Cl_h, H_GW, O_GW_new and Si, whose projectors are applied in real space on slabs. Structures were converged on r²SCAN+rVV10's own forces, to 0.03 eV/Å unless a doubt says otherwise, by our optimiser, in which a learned potential only chooses the next point. Each energy is then a single point from a fresh start, with its total moment held at a whole number. Where a closed shell on a slab had orbitals that polarise easily, or a narrow gap, a start with opposed moments was tried too, and a triplet if that won, if the gap was narrow or, in r²SCAN+rVV10, if one atom had filled and empty levels close together. A molecule with a small gap was tried at other total moments. Other methods began from r²SCAN+rVV10's moments, and on a slab kept an open shell's total. The lowest state is given, and that search can miss a lower one. The values in HSE06-D3(BJ), rev-vdW-DF2 and RPBE are such single points on r²SCAN+rVV10's structures, and not those methods' own minima or saddles. RPBE has no dispersion term, so can put a state that dispersion binds, as it does a large adsorbed molecule, far too high. Short launches in RPBE start each run, seed its spins, and print the charges of r²SCAN+rVV10's orbitals, which they then hold still. Their energies and forces, of which VASP can warn, aren't used. HSE06's exact exchange is on VASP's coarser grid (PRECFOCK = Fast), which by an estimate puts about 1% of such cases off by 0.02 to 0.05 eV, or over 10% of a small value.", "search": "Paths were searched with the potential PET-MAD (PET-MAD-S 1.6, learned from r²SCAN without spin), with D3(BJ) added. From 2 choices of reacting atoms it relaxed 98 poses with the bonds half made, tried to climb from 4 of them to saddles, and drove the bonds from 10 other starts, and found 4 paths, repeats included. 4 of the lowest paths were then tried in DFT. Each saddle has a negative curvature in DFT, and was followed down on both sides. A lower path, or another reaction altogether, may exist. Any barrier between the gas and the path's start wasn't searched for in DFT. Beside those counts, a second search from 24 new starts, with another learned potential, offered DFT two further paths. The lowest product was also sought by a second search, from new starts. ", "clusters": "A value “on a cluster” is the slab's in HSE06-D3(BJ), plus the named method's less HSE06-D3(BJ)'s on H15ClOSi6, which is cut from each structure around the reacting atoms, with H on its 10 cut bonds. A gas is its own cluster. Those runs are PySCF's, all-electron and scalar-relativistic (X2C), with density fitting and no counterpoise correction. The functionals are in x2c-TZVPPall with added diffuse functions, and the VV10 and rVV10 terms are evaluated on densities that were converged without them. CCSD(T) is on restricted Hartree–Fock orbitals in x2c-TZVPPall, with a frozen core, and without the empty natural orbitals that MP2 and HSE06 hardly fill. MP2 adds those orbitals and the step to x2c-QZVPPall with diffuse functions, without extrapolating. Whatever the cluster leaves out, such as most of a molecule's binding by dispersion, stays the hybrid's. As a test of the cut, the change from r²SCAN+rVV10 to HSE06-D3(BJ) in the reaction energy differs by 0.04 eV between cluster and slab, or 7% of that value. In six steps of deposition, ωB97M-V's values on a cluster lay a mean 0.07 eV (6%) from its values on the whole slab in our DFT code, mostly binding more, and 0.19 eV (25%) for one adsorption.", "zero_point_terms": "They are harmonic, from the vibrations of 13 atoms at and around the reacting bonds, with all the others held. DFT's are from central differences of 0.03 Å, which soften the turning of an X–H, so that a free H₂'s or HF's reads up to about 200i cm⁻¹. "}, "known_errors": ["Where 17 saddles from the same search were set against experiments, mostly for small molecules on silicon and metals, r²SCAN+rVV10's energy from the gas was off by 0.38 eV on average (70% of their mean size), and too low in 16. Against seven measured activation energies of eliminations from silanes, halodisilanes and germanes in the gas, r²SCAN+rVV10 with zero-point terms was off by 0.18 eV on average (8%), and missed our mark on the changes between like reactions (0.28 eV off, or about 100% of their mean size). On those molecules ωB97M-V (7%) and CCSD(T) (5%) met our marks. The highest step of one atom's removal didn't predict the measured activation energies of eight whole etches of Si and SiO₂, and missed our mark. Three of those, all by halogens or their atoms, had a stage for which no path to a stable product was found, and the other five were off by 0.8 eV on average (about 80%). These checks, and any counts of repeated searches, are from calculations in our DFT code, another code. The quickest 26 of 28 steps that were searched afresh in both codes had the same sort of outcome, though in one a search found only a part of the path. Their r²SCAN+rVV10 barriers and other energies differed by a mean 0.018 eV (under 2%), and by at most 0.05 eV but for two reaction energies (0.13 and 0.28 eV), whose searches probably found different products. The other 2 weren't compared.", "In a random 44 steps with a whole barrier, a harder search from another seed moved that by a mean 0.04 eV (3%), and lowered no highest saddle by over 0.05 eV, but in two it found only a barrier 0.3 or 0.5 eV (5 or 48%) higher. Of eight with a partial or stray path, it lowered one by 1.05 eV (75% of those barriers' mean). Of 11 with no barrier, it gave a saddle in one. ", "Energies are electronic ones, extrapolated to no smearing, with no zero-point, thermal or entropy terms and no spin–orbit coupling. They hold for this slab and coverage, and the slab's size wasn't varied for this case."], "doubts": ["Some of these results are doubtful; see the notes after them."], "reacting_bonds": {"mechanism_searched": "The reacting Si atom gains OH, and the Si atom from which it parts gains H.", "site_and_mechanism": "directly", "bonds_to_form": ["Si49–O85", "Si58–H86"], "bonds_to_break": ["O85–H86", "Si49–Si58"]}, "outcome": "Two saddles were found on the path. On the way other bonds change, and later change back (in intermediate 1, Si58–O85 formed). Its highest saddle adds the water across the bond the other way round, and the H and the OH then change places. ", "values": [{"quantity": "barrier", "definition": "The energy of saddle 1 less that of the path's start. It's the path's largest rise from a minimum to a later saddle.", "eV": {"r²SCAN+rVV10": 1.92, "CCSD(T) on a cluster": null, "HSE06-D3(BJ)": 2.0, "rev-vdW-DF2": 1.85, "RPBE": 2.23, "ωB97M-V on a cluster": null}, "agreement": "The slab's 3 methods with dispersion span 0.15 eV, or 8% of r²SCAN+rVV10's value.", "zero_point_term_to_add_eV": {"r²SCAN+rVV10": -0.08}}, {"quantity": "saddle's energy from the gas", "definition": "The energy of saddle 1 less that of the reactants apart. It's negative where the saddle lies below the gas's level.", "eV": {"r²SCAN+rVV10": 1.74, "CCSD(T) on a cluster": null, "HSE06-D3(BJ)": 1.83, "rev-vdW-DF2": 1.68, "RPBE": 2.23, "ωB97M-V on a cluster": null}, "agreement": "The slab's 3 methods with dispersion agree on the sign, and span 0.15 eV, or 9% of r²SCAN+rVV10's value. RPBE, without dispersion, has the same sign as r²SCAN+rVV10.", "zero_point_term_to_add_eV": {"r²SCAN+rVV10": -0.04}}, {"quantity": "reverse barrier, with further reactions", "definition": "The energy of saddle 1 less that of intermediate 1. It's the largest such rise on the way back from the path's end. It isn't that of the equation as written, since other bonds have changed too (in intermediate 1, Si49–H86 formed).", "eV": {"r²SCAN+rVV10": 1.51, "CCSD(T) on a cluster": null, "HSE06-D3(BJ)": 1.5, "rev-vdW-DF2": 1.37, "RPBE": 1.36, "ωB97M-V on a cluster": null}, "agreement": "The slab's 3 methods with dispersion span 0.14 eV, or 9% of r²SCAN+rVV10's value.", "zero_point_term_to_add_eV": {"r²SCAN+rVV10": -0.07}}, {"quantity": "adsorption energy", "definition": "The energy of the path's start less that of the reactants apart. It's negative where the gas binds, before it reacts. Only places near the reacting sites were searched.", "eV": {"r²SCAN+rVV10": -0.18, "CCSD(T) on a cluster": null, "HSE06-D3(BJ)": -0.16, "rev-vdW-DF2": -0.17, "RPBE": 0.01, "ωB97M-V on a cluster": null}, "agreement": "The slab's 3 methods with dispersion agree on the sign, and span 0.02 eV, or 11% of r²SCAN+rVV10's value.", "zero_point_term_to_add_eV": {"r²SCAN+rVV10": 0.04}}, {"quantity": "reaction energy", "definition": "The energy of the path's end less that of the reactants apart. It's negative where the step releases energy. The product is the minimum in which this path ends, and may not be the lowest.", "eV": {"r²SCAN+rVV10": 0.54, "CCSD(T) on a cluster": 0.59, "HSE06-D3(BJ)": 0.64, "rev-vdW-DF2": 0.59, "RPBE": 1.2, "ωB97M-V on a cluster": 0.47}, "agreement": "The slab's 3 methods with dispersion agree on the sign, and span 0.10 eV, or 19% of r²SCAN+rVV10's value. RPBE, without dispersion, has the same sign as r²SCAN+rVV10.", "zero_point_term_to_add_eV": {"r²SCAN+rVV10": 0.03}}, {"quantity": "reaction energy to the lowest product found", "definition": "The same equation's energy, to the lowest product found, which was built from another halogen's product of this step, and relaxed by DFT. No path to that product is given. This case's series take this value. Its route or site: directly. In it Si49 is bonded to O85, Cl84, Si56 and Si46; Si58 is bonded to H81, H86, Si40 and Si51; O85 is bonded to H87 and Si49; H86 is bonded to Si58.", "eV": {"r²SCAN+rVV10": 0.44, "HSE06-D3(BJ)": 0.56, "rev-vdW-DF2": 0.5, "RPBE": 1.13}, "agreement": "The slab's 3 methods with dispersion agree on the sign, and span 0.12 eV, or 27% of r²SCAN+rVV10's value. RPBE, without dispersion, has the same sign as r²SCAN+rVV10."}], "rate_constants": {"about": "log₁₀ of rates in s⁻¹ over one saddle at one site, by harmonic transition-state theory. Each takes its method's energies, and r²SCAN+rVV10's quantum vibrations of the atoms that the zero-point terms cover, with those under 50 cm⁻¹ raised to that. The spread is that of the methods with dispersion. It isn't the whole error, since tunnelling, other paths, anharmonic motion and the other atoms' entropy are left out. None is given where a barrier is too low for the theory, or from a molecule that the method binds by under 3kT. They haven't been checked against measurements, and aren't rates of growth or etching.", "tables": [{"of": "From the gas over saddle 1. It's for a free site and an ideal gas at 1 Torr, and holds while adsorbed molecules mostly desorb again. None is given where they would mostly fill the site.", "rates": [{"celsius": 25, "log10_per_second": {"r²SCAN+rVV10": -26.1, "HSE06-D3(BJ)": -27.6, "rev-vdW-DF2": -25.1, "RPBE": -34.4}, "spread_in_decades": 2.5}, {"celsius": 250, "log10_per_second": {"r²SCAN+rVV10": -13.9, "HSE06-D3(BJ)": -14.7, "rev-vdW-DF2": -13.3, "RPBE": -18.6}, "spread_in_decades": 1.4}, {"celsius": 600, "log10_per_second": {"r²SCAN+rVV10": -7.2, "HSE06-D3(BJ)": -7.8, "rev-vdW-DF2": -6.9, "RPBE": -10.1}, "spread_in_decades": 0.9}]}, {"of": "From the path's start over saddle 1. The molecule can desorb instead, so this doesn't rank gases by how readily they react.", "rates": [{"celsius": 25, "log10_per_second": {"r²SCAN+rVV10": -20.0, "HSE06-D3(BJ)": -21.3, "rev-vdW-DF2": -19.0, "RPBE": null}, "spread_in_decades": 2.3}, {"celsius": 250, "log10_per_second": {"r²SCAN+rVV10": -7.0, "HSE06-D3(BJ)": null, "rev-vdW-DF2": null, "RPBE": null}}]}]}, "notes": ["CCSD(T) on a cluster gave no energy for the path's start, saddle 1, intermediate 1 and saddle 2. That calculation wasn't run.", "ωB97M-V on a cluster gave no energy for the path's start, saddle 1, intermediate 1 and saddle 2. That calculation wasn't run."], "states": {"about": "All of these are r²SCAN+rVV10's, unless a key names another method. An atom's number is its place in the cell, and a bonded neighbour is any atom within about 1.3 times the sum of the covalent radii, which at a saddle can be a mere contact. Energies count from the surface before the step, with any arriving gas far away. An imaginary wavenumber is from DFT's curvature along a direction that the optimiser's model gave, so its size is roughly a lower limit. Stiff vibrations are the harmonic ones above 1300 cm⁻¹, of the atoms around the reacting bonds alone. A slab's gap and edges are those of the whole thin slab at its k-points, surface states and underside included, so they aren't the material's own. Those points omit Γ, so they can overstate even the slab's gap, and serve only to compare states. Where a molecule has no bound empty level, its LUMO is a state of its box. The dipole is the whole cell's, and is positive where its positive end is on top. Bader's charges are left out where their basins were doubtful, and on a slab with covalent bonds between like atoms, where their signs can mislead. Hirshfeld's are on another scale, and are usually several times smaller. ", "in_order": [{"state": "the surface before the step", "is": "a minimum", "lengths_Å": {"Si49–Si58": 2.34}, "stiff_vibrations_per_cm": [2150, 2152, 2155], "bonded_neighbours_Å": {"Si49": "Cl84 2.09, Si58 2.34, Si56 2.34, Si46 2.35", "Si58": "H81 1.49, Si49 2.34, Si51 2.34, Si40 2.34"}, "hirshfeld_charges_e": {"Si49": 0.1, "Si58": 0.06}, "gap_eV": {"r²SCAN+rVV10": 2.08, "HSE06-D3(BJ)": 2.51}, "band_edges_from_the_vacuum_eV": {"r²SCAN+rVV10": {"highest_filled": -5.47, "lowest_empty": -3.39}, "HSE06-D3(BJ)": {"highest_filled": -5.71, "lowest_empty": -3.2}}, "dipole_e_Å": -0.11}, {"state": "the arriving gas", "is": "a molecule of H₂O", "lengths_Å": {"O85–H86": 0.96}, "stiff_vibrations_per_cm": [1629, 3778, 3882], "bonded_neighbours_Å": {"O85": "H86 0.96, H87 0.96", "H86": "O85 0.96"}, "hirshfeld_charges_e": {"O85": -0.31, "H86": 0.15}, "homo_lumo_gap_eV": {"r²SCAN+rVV10": 7.19, "HSE06-D3(BJ)": 7.95}}, {"state": "the path's start", "is": "a minimum", "energy_eV": -0.18, "lengths_Å": {"Si49–O85": 3.81, "Si58–H86": 3.57, "O85–H86": 0.97, "Si49–Si58": 2.34}, "stiff_vibrations_per_cm": [1635, 2153, 2165, 2179, 3724, 3847], "bonded_neighbours_Å": {"Si49": "Cl84 2.11, Si56 2.34, Si58 2.34, Si46 2.36", "Si58": "H81 1.49, Si49 2.34, Si40 2.34, Si51 2.34", "O85": "H87 0.96, H86 0.97", "H86": "O85 0.97"}, "hirshfeld_charges_e": {"Si49": 0.1, "Si58": 0.06, "O85": -0.29, "H86": 0.11}, "gap_eV": {"r²SCAN+rVV10": 2.08, "HSE06-D3(BJ)": 2.52}, "dipole_e_Å": -0.01}, {"state": "saddle 1", "is": "a saddle", "energy_eV": 1.74, "lengths_Å": {"Si49–O85": 2.94, "Si58–H86": 2.05, "O85–H86": 1.16, "Si49–Si58": 3.01}, "angles_deg": {"H86–O85–Si49": 11, "Si58–Si49–O85": 35, "O85–H86–Si58": 61, "Si49–Si58–H86": 36}, "imaginary_wavenumber_per_cm": 905, "stiff_vibrations_per_cm": [1516, 2121, 2146, 2164, 3536], "bonded_neighbours_Å": {"Si49": "H86 1.81, Cl84 2.12, Si56 2.34, Si46 2.34", "Si58": "H81 1.49, O85 1.80, Si51 2.32, Si40 2.34", "O85": "H87 0.98, H86 1.16, Si58 1.80", "H86": "O85 1.16, Si49 1.81"}, "hirshfeld_charges_e": {"Si49": 0.05, "Si58": 0.16, "O85": -0.16, "H86": 0.04}, "gap_eV": {"r²SCAN+rVV10": 1.86, "HSE06-D3(BJ)": 2.29}, "dipole_e_Å": -0.07}, {"state": "intermediate 1", "is": "a minimum", "energy_eV": 0.23, "lengths_Å": {"Si49–O85": 2.85, "Si58–H86": 1.96, "O85–H86": 2.27, "Si49–Si58": 3.27}, "stiff_vibrations_per_cm": [2103, 2150, 2164, 2172, 3811], "bonded_neighbours_Å": {"Si49": "H86 1.49, Cl84 2.06, Si46 2.31, Si56 2.32", "Si58": "H81 1.49, O85 1.67, Si51 2.35, Si40 2.37", "O85": "H87 0.96, Si58 1.67", "H86": "Si49 1.49"}, "hirshfeld_charges_e": {"Si49": 0.17, "Si58": 0.2, "O85": -0.28, "H86": -0.09}, "gap_eV": {"r²SCAN+rVV10": 2.04, "HSE06-D3(BJ)": 2.48}, "dipole_e_Å": 0.02, "other_bonds_since_the_reactants": "Si49–H86 and Si58–O85 formed"}, {"state": "saddle 2", "is": "a saddle", "energy_eV": 0.7, "lengths_Å": {"Si49–O85": 1.77, "Si58–H86": 1.67, "O85–H86": 2.06, "Si49–Si58": 2.81}, "angles_deg": {"H86–O85–Si49": 52, "Si58–Si49–O85": 41, "O85–H86–Si58": 59, "Si49–Si58–H86": 33}, "stiff_vibrations_per_cm": [1441, 1541, 2115, 2126, 2145, 3711], "bonded_neighbours_Å": {"Si49": "H86 1.69, O85 1.77, Cl84 2.15, Si56 2.32, Si46 2.38", "Si58": "H81 1.50, H86 1.67, O85 1.87, Si51 2.33, Si40 2.35", "O85": "H87 0.97, Si49 1.77, Si58 1.87", "H86": "Si58 1.67, Si49 1.69"}, "hirshfeld_charges_e": {"Si49": 0.2, "Si58": 0.18, "O85": -0.19, "H86": -0.09}, "gap_eV": {"r²SCAN+rVV10": 1.99, "HSE06-D3(BJ)": 2.43}, "dipole_e_Å": 0.1}, {"state": "the path's end", "is": "a minimum", "energy_eV": 0.54, "lengths_Å": {"Si49–O85": 1.67, "Si58–H86": 1.52, "O85–H86": 2.24, "Si49–Si58": 3.05}, "stiff_vibrations_per_cm": [1982, 2149, 2171, 2205, 3778], "bonded_neighbours_Å": {"Si49": "O85 1.67, H86 1.87, Cl84 2.14, Si56 2.36, Si46 2.42", "Si58": "H81 1.48, H86 1.52, Si40 2.30, Si51 2.33", "O85": "H87 0.96, Si49 1.67", "H86": "Si58 1.52, Si49 1.87"}, "hirshfeld_charges_e": {"Si49": 0.23, "Si58": 0.15, "O85": -0.26, "H86": -0.09}, "gap_eV": {"r²SCAN+rVV10": 2.04, "HSE06-D3(BJ)": 2.48}, "dipole_e_Å": 0.01, "other_bonds_since_the_reactants": "Si49–H86 formed"}]}, "structures": {"about": "Positions in Å of the reacting groups and the atoms that hold them, with the vacuum along +z. The minima and saddles are r²SCAN+rVV10's. The slab is periodic in its plane, so two bonded atoms may be printed a cell apart.", "the path's start": "Si40 7.69 6.81 12.94; Si46 5.77 2.71 12.98; Si49 5.77 4.16 14.84; Si51 9.61 4.09 14.87; Si56 3.82 5.46 14.86; Si58 7.71 5.47 14.86; H81 7.70 6.33 16.07; Cl84 5.76 3.04 16.62; O85 5.99 6.10 18.11; H86 5.90 5.15 17.93; H87 5.31 6.28 18.77", "saddle 1": "Si40 7.69 6.83 12.95; Si46 5.76 2.73 12.97; Si49 5.76 4.08 14.89; Si51 9.64 4.03 14.91; Si56 3.81 5.37 14.83; Si58 8.20 5.84 15.02; H81 9.18 6.86 15.51; Cl84 5.49 2.79 16.55; O85 7.13 6.18 16.42; H86 6.40 5.43 15.91; H87 6.78 7.09 16.46", "saddle 2": "Si40 7.77 6.89 12.91; Si46 5.73 2.66 13.06; Si49 5.56 4.02 15.02; Si51 9.61 4.10 14.80; Si56 3.74 5.46 14.87; Si58 7.86 5.63 14.89; H81 8.17 6.66 15.93; Cl84 5.03 2.67 16.60; O85 6.77 4.73 16.10; H86 6.53 5.04 14.08; H87 6.95 4.37 16.98", "the path's end": "Si40 7.79 6.93 12.82; Si46 5.70 2.66 13.13; Si49 5.47 3.79 15.25; Si51 9.62 4.14 14.83; Si56 3.81 5.44 14.95; Si58 7.84 5.63 14.72; H81 7.61 6.44 15.94; Cl84 4.38 2.72 16.75; O85 6.84 3.85 16.20; H86 6.53 4.99 14.30; H87 6.74 3.37 17.04"}, "notes_on_the_results": {"doubts": ["By intermediate 1, Si49–H86 formed too. The equation doesn't show that, and the energies include it."]}, "run_times": ["search for the step's paths with the learned potential PET-MAD and D3(BJ) (87 atoms): 2,172 s on 16 vCPUs (AMD EPYC).", "starts for a second search with the learned potential PET-MAD and D3(BJ) (87 atoms): 211 s on 8 vCPUs (AMD EPYC).", "searches for saddles and their ends with a learned potential, and not DFT (87 atoms): 58 s on one shared H100.", "single points on a second search's paths with the learned potential PET-MAD and D3(BJ) (87 atoms): 49 s on 4 vCPUs (AMD EPYC).", "search for the lowest product with the learned potential PET-MAD and D3(BJ) (87 atoms): 214 s on 16 vCPUs (Intel Xeon).", "first guesses at the step's saddles with the learned potential PET-MAD and D3(BJ) (87 atoms): 269 s on 16 vCPUs (AMD EPYC).", "relaxations with a learned potential, and not DFT (87 atoms): 36 s on one shared H100.", "checks of the proposed structures with the learned potential PET-MAD and D3(BJ) (87 atoms): 12 s on 8 vCPUs (Intel Xeon).", "single points of a molecule or a capped cluster in HSE06-D3(BJ), ωB97M-V, r²SCAN+rVV10, in a triple-zeta basis, in PySCF, 3 runs (3 to 23 atoms): 12 to 222 s each on 8 vCPUs (AMD EPYC).", "CCSD(T) of a molecule or a capped cluster in a triple-zeta basis, with MP2 in a quadruple-zeta one, in PySCF, 2 runs (20 to 23 atoms): 307 to 838 s each on 16 vCPUs (AMD EPYC, Intel Xeon).", "CCSD(T) of a molecule or a capped cluster in a triple-zeta basis, with MP2 in a quadruple-zeta one, in PySCF (3 atoms): 6 s on 8 vCPUs (AMD EPYC)."]}